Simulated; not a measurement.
{"formula": "Gd2W3O12", "space_group": "Pbcn", "property": "infrared spectrum", "method": {"name": "r²SCAN, from the harmonic vibrations at Γ and the Born charges, with those charges from Berry phases, and with the electronic permittivity in HSE06", "program": "dft", "known_error": "In our tests of r²SCAN on 200 measured infrared and Raman lines of 41 crystals, half of the frequencies were within 1.6% and nine in ten within 7%, soft ones worst, but no intensity was compared with a measurement; none of those tests was on a magnet."}, "notes": ["In our tests HSE06's electronic permittivity was 5% below the measured one in MnO, and 7 to 25% below PBEsol+U's in four oxides.", "By symmetry, the optical modes are 25Ag + 26B1g + 25B2g + 26B3g, seen in Raman spectra alone; 25B1u + 24B2u + 25B3u, seen in infrared spectra alone; and 25Au, seen in neither.", "Only a few kinds of bond are examined in naming a mode's motion, so it may also stretch others.", "The lines are at their harmonic, transverse frequencies. Stability away from Γ wasn't calculated. Intensities are areas, averaged over directions and for a mole of the formula as it's written. A relative one has the largest as 100, and is null where symmetry forbids the line. Brackets give the direction of the field that is absorbed. Only the main shares of the kinetic energy are given.", "The values leave out spin–orbit coupling.", "The remaining notes are on the crystal's structure and ground state.", "In a wide-gap oxide of Ti, V, Nb, Ta, Mo or W, the gap in r²SCAN is typically 0 to 15% below the measured edge of absorption, by our tests.", "r²SCAN can choose the wrong magnetic order, or give one to a crystal that really has none."], "caution": "The crystal's structure or ground state is in some doubt; see the notes after the results.", "structure": {"cell": {"a": 14.23, "b": 10.165, "c": 10.266}, "sites": [["Gd", "8d", 0.1178, 0.2508, 0.0312], ["W", "4c", 0, 0.5254, 0.25], ["W", "8d", 0.1425, 0.1095, 0.3853], ["O", "8d", 0.0342, 0.1807, 0.433], ["O", "8d", 0.0614, 0.3741, 0.8628], ["O", "8d", 0.0816, 0.4241, 0.1661], ["O", "8d", 0.1386, 0.0628, 0.9128], ["O", "8d", 0.1607, 0.1401, 0.2169], ["O", "8d", 0.2351, 0.1801, 0.4778]], "relaxed_in": "r²SCAN", "starting_structure": "a calculated one from the Alexandria database"}, "values": {"infrared_active_lines": 74, "strongest_line_cm-1": 826, "its_intensity_km_per_mol": 4044, "total_intensity_km_per_mol": 14622, "highest_polar_longitudinal_frequency_cm-1": 1002, "lines": [{"frequency_cm-1": 27, "symmetry": "B3g", "relative_intensity": null, "raman_active": true, "kinetic_energy": "W 43%, O 30%, Gd 28%", "motion": "shifts WO₄ groups"}, {"frequency_cm-1": 27, "symmetry": "B1g", "relative_intensity": null, "raman_active": true, "kinetic_energy": "W 48%, O 46%", "motion": "shifts WO₄ groups"}, {"frequency_cm-1": 30, "symmetry": "B3u (∥ a)", "relative_intensity": 0, "raman_active": false, "kinetic_energy": "W 47%, Gd 36%, O 17%", "motion": "shifts WO₄ groups"}, {"frequency_cm-1": 31, "symmetry": "Au", "relative_intensity": null, "raman_active": false, "kinetic_energy": "W 46%, Gd 36%, O 19%", "motion": "shifts WO₄ groups"}, {"frequency_cm-1": 35, "symmetry": "Ag", "relative_intensity": null, "raman_active": true, "kinetic_energy": "W 51%, O 41%", "motion": "shifts WO₄ groups"}, {"frequency_cm-1": 36, "symmetry": "Au", "relative_intensity": null, "raman_active": false, "kinetic_energy": "W 45%, Gd 33%, O 22%", "motion": "shifts WO₄ groups"}, {"frequency_cm-1": 36, "symmetry": "B1u (∥ c)", "relative_intensity": 0, "raman_active": false, "kinetic_energy": "W 57%, O 23%, Gd 19%", "motion": "shifts WO₄ groups"}, {"frequency_cm-1": 38, "symmetry": "B1g", "relative_intensity": null, "raman_active": true, "kinetic_energy": "O 69%, W 19%", "motion": "turns WO₄ groups"}, {"frequency_cm-1": 38, "symmetry": "B3g", "relative_intensity": null, "raman_active": true, "kinetic_energy": "O 56%, W 36%"}, {"frequency_cm-1": 39, "symmetry": "B2g", "relative_intensity": null, "raman_active": true, "kinetic_energy": "W 56%, O 39%", "motion": "shifts WO₄ groups"}, {"frequency_cm-1": 45, "symmetry": "B1u (∥ c)", "relative_intensity": 0, "raman_active": false, "kinetic_energy": "W 57%, O 29%", "motion": "shifts WO₄ groups"}, {"frequency_cm-1": 47, "symmetry": "B1g", "relative_intensity": null, "raman_active": true, "kinetic_energy": "O 84%", "motion": "turns WO₄ groups"}, {"frequency_cm-1": 47, "symmetry": "B3g", "relative_intensity": null, "raman_active": true, "kinetic_energy": "O 42%, W 32%, Gd 25%"}, {"frequency_cm-1": 49, "symmetry": "B2g", "relative_intensity": null, "raman_active": true, "kinetic_energy": "O 49%, Gd 37%"}, {"frequency_cm-1": 51, "symmetry": "B1g", "relative_intensity": null, "raman_active": true, "kinetic_energy": "W 52%, O 24%, Gd 24%", "motion": "shifts WO₄ groups"}, {"frequency_cm-1": 52, "symmetry": "B2u (∥ b)", "relative_intensity": 0, "raman_active": false, "kinetic_energy": "W 53%, O 41%", "motion": "shifts WO₄ groups"}, {"frequency_cm-1": 53, "symmetry": "Ag", "relative_intensity": null, "raman_active": true, "kinetic_energy": "Gd 44%, W 29%, O 27%"}, {"frequency_cm-1": 54, "symmetry": "B3g", "relative_intensity": null, "raman_active": true, "kinetic_energy": "O 47%, W 35%, Gd 18%"}, {"frequency_cm-1": 55, "symmetry": "B1u (∥ c)", "relative_intensity": 0, "raman_active": false, "kinetic_energy": "O 52%, W 45%", "motion": "shifts WO₄ groups"}, {"frequency_cm-1": 55, "symmetry": "B3u (∥ a)", "relative_intensity": 0, "raman_active": false, "kinetic_energy": "O 49%, W 48%", "motion": "shifts WO₄ groups"}, {"frequency_cm-1": 56, "symmetry": "Ag", "relative_intensity": null, "raman_active": true, "kinetic_energy": "Gd 40%, W 36%, O 25%"}, {"frequency_cm-1": 61, "symmetry": "B3u (∥ a)", "relative_intensity": 0, "raman_active": false, "kinetic_energy": "W 65%, O 33%", "motion": "shifts WO₄ groups"}, {"frequency_cm-1": 61, "symmetry": "B2g", "relative_intensity": null, "raman_active": true, "kinetic_energy": "O 43%, W 42%", "motion": "shifts WO₄ groups"}, {"frequency_cm-1": 62, "symmetry": "Au", "relative_intensity": null, "raman_active": false, "kinetic_energy": "O 47%, W 44%", "motion": "shifts WO₄ groups"}, {"frequency_cm-1": 62, "symmetry": "B1g", "relative_intensity": null, "raman_active": true, "kinetic_energy": "W 53%, Gd 25%, O 23%", "motion": "shifts WO₄ groups"}, {"frequency_cm-1": 64, "symmetry": "B2g", "relative_intensity": null, "raman_active": true, "kinetic_energy": "O 68%, W 31%", "motion": "turns WO₄ groups"}, {"frequency_cm-1": 64, "symmetry": "B3g", "relative_intensity": null, "raman_active": true, "kinetic_energy": "O 47%, W 45%", "motion": "shifts WO₄ groups"}, {"frequency_cm-1": 64, "symmetry": "B2u (∥ b)", "relative_intensity": 0, "raman_active": false, "kinetic_energy": "O 64%, W 33%"}, {"frequency_cm-1": 66, "symmetry": "Ag", "relative_intensity": null, "raman_active": true, "kinetic_energy": "O 56%, W 38%"}, {"frequency_cm-1": 68, "symmetry": "B3g", "relative_intensity": null, "raman_active": true, "kinetic_energy": "W 52%, O 35%", "motion": "shifts WO₄ groups"}, {"frequency_cm-1": 68, "symmetry": "B3u (∥ a)", "relative_intensity": 0, "raman_active": false, "kinetic_energy": "W 50%, O 28%, Gd 21%", "motion": "shifts WO₄ groups"}, {"frequency_cm-1": 71, "symmetry": "Ag", "relative_intensity": null, "raman_active": true, "kinetic_energy": "O 50%, W 49%", "motion": "shifts WO₄ groups"}, {"frequency_cm-1": 73, "symmetry": "Au", "relative_intensity": null, "raman_active": false, "kinetic_energy": "W 51%, O 38%", "motion": "shifts WO₄ groups"}, {"frequency_cm-1": 73, "symmetry": "B2u (∥ b)", "relative_intensity": 0, "raman_active": false, "kinetic_energy": "W 43%, O 39%, Gd 18%"}, {"frequency_cm-1": 75, "symmetry": "B3u (∥ a)", "relative_intensity": 0, "raman_active": false, "kinetic_energy": "O 91%", "motion": "turns WO₄ groups"}, {"frequency_cm-1": 76, "symmetry": "B2g", "relative_intensity": null, "raman_active": true, "kinetic_energy": "O 53%, W 45%", "motion": "shifts WO₄ groups"}, {"frequency_cm-1": 78, "symmetry": "B1g", "relative_intensity": null, "raman_active": true, "kinetic_energy": "O 66%, Gd 18%, W 16%", "motion": "turns WO₄ groups"}, {"frequency_cm-1": 84, "symmetry": "Au", "relative_intensity": null, "raman_active": false, "kinetic_energy": "O 74%", "motion": "turns WO₄ groups"}, {"frequency_cm-1": 84, "symmetry": "Ag", "relative_intensity": null, "raman_active": true, "kinetic_energy": "O 65%, W 19%, Gd 16%", "motion": "turns WO₄ groups"}, {"frequency_cm-1": 94, "symmetry": "B1g", "relative_intensity": null, "raman_active": true, "kinetic_energy": "O 51%, W 42%"}, {"frequency_cm-1": 98, "symmetry": "B1u (∥ c)", "relative_intensity": 0, "raman_active": false, "kinetic_energy": "O 61%, W 33%"}, {"frequency_cm-1": 99, "symmetry": "Au", "relative_intensity": null, "raman_active": false, "kinetic_energy": "O 71%, W 22%", "motion": "turns WO₄ groups"}, {"frequency_cm-1": 99, "symmetry": "B2g", "relative_intensity": null, "raman_active": true, "kinetic_energy": "O 81%", "motion": "turns WO₄ groups"}, {"frequency_cm-1": 99, "symmetry": "B3g", "relative_intensity": null, "raman_active": true, "kinetic_energy": "O 86%", "motion": "turns WO₄ groups"}, {"frequency_cm-1": 103, "symmetry": "B2u (∥ b)", "relative_intensity": 0, "raman_active": false, "kinetic_energy": "O 75%, Gd 18%", "motion": "turns WO₄ groups"}, {"frequency_cm-1": 108, "symmetry": "B3g", "relative_intensity": null, "raman_active": true, "kinetic_energy": "O 56%, W 34%"}, {"frequency_cm-1": 110, "symmetry": "B1u (∥ c)", "relative_intensity": 0, "raman_active": false, "kinetic_energy": "O 58%, W 33%"}, {"frequency_cm-1": 115, "symmetry": "B1g", "relative_intensity": null, "raman_active": true, "kinetic_energy": "W 59%, O 37%", "motion": "shifts WO₄ groups"}, {"frequency_cm-1": 117, "symmetry": "B3g", "relative_intensity": null, "raman_active": true, "kinetic_energy": "O 64%, W 18%, Gd 18%", "motion": "turns WO₄ groups"}, {"frequency_cm-1": 117, "symmetry": "Ag", "relative_intensity": null, "raman_active": true, "kinetic_energy": "O 86%", "motion": "turns WO₄ groups"}, {"frequency_cm-1": 119, "symmetry": "B3u (∥ a)", "relative_intensity": 1, "raman_active": false, "kinetic_energy": "O 71%, Gd 21%", "motion": "turns WO₄ groups"}, {"frequency_cm-1": 123, "symmetry": "B1u (∥ c)", "relative_intensity": 0, "raman_active": false, "kinetic_energy": "O 88%", "motion": "turns WO₄ groups"}, {"frequency_cm-1": 126, "symmetry": "B3u (∥ a)", "relative_intensity": 0, "raman_active": false, "kinetic_energy": "O 72%, Gd 17%", "motion": "turns WO₄ groups"}, {"frequency_cm-1": 126, "symmetry": "B1u (∥ c)", "relative_intensity": 2, "raman_active": false, "kinetic_energy": "O 72%, Gd 17%", "motion": "turns WO₄ groups"}, {"frequency_cm-1": 127, "symmetry": "Au", "relative_intensity": null, "raman_active": false, "kinetic_energy": "O 66%, Gd 24%", "motion": "turns WO₄ groups"}, {"frequency_cm-1": 129, "symmetry": "B2u (∥ b)", "relative_intensity": 0, "raman_active": false, "kinetic_energy": "O 43%, Gd 30%, W 26%"}, {"frequency_cm-1": 129, "symmetry": "B3u (∥ a)", "relative_intensity": 0, "raman_active": false, "kinetic_energy": "O 69%, Gd 16%, W 15%", "motion": "turns WO₄ groups"}, {"frequency_cm-1": 137, "symmetry": "B1g", "relative_intensity": null, "raman_active": true, "kinetic_energy": "Gd 77%, O 18%"}, {"frequency_cm-1": 139, "symmetry": "B1u (∥ c)", "relative_intensity": 0, "raman_active": false, "kinetic_energy": "Gd 65%, O 28%"}, {"frequency_cm-1": 140, "symmetry": "B2g", "relative_intensity": null, "raman_active": true, "kinetic_energy": "Gd 55%, O 26%, W 19%"}, {"frequency_cm-1": 142, "symmetry": "B2u (∥ b)", "relative_intensity": 1, "raman_active": false, "kinetic_energy": "Gd 57%, O 32%"}, {"frequency_cm-1": 147, "symmetry": "B3g", "relative_intensity": null, "raman_active": true, "kinetic_energy": "Gd 70%, O 24%"}, {"frequency_cm-1": 149, "symmetry": "B2u (∥ b)", "relative_intensity": 0, "raman_active": false, "kinetic_energy": "O 49%, Gd 26%, W 24%"}, {"frequency_cm-1": 151, "symmetry": "B2g", "relative_intensity": null, "raman_active": true, "kinetic_energy": "Gd 56%, W 30%"}, {"frequency_cm-1": 151, "symmetry": "B3u (∥ a)", "relative_intensity": 1, "raman_active": false, "kinetic_energy": "Gd 69%, O 24%"}, {"frequency_cm-1": 156, "symmetry": "Ag", "relative_intensity": null, "raman_active": true, "kinetic_energy": "Gd 81%"}, {"frequency_cm-1": 157, "symmetry": "Au", "relative_intensity": null, "raman_active": false, "kinetic_energy": "Gd 63%, O 26%"}, {"frequency_cm-1": 159, "symmetry": "B1g", "relative_intensity": null, "raman_active": true, "kinetic_energy": "Gd 49%, O 32%, W 19%"}, {"frequency_cm-1": 159, "symmetry": "B1u (∥ c)", "relative_intensity": 2, "raman_active": false, "kinetic_energy": "O 42%, W 38%, Gd 20%"}, {"frequency_cm-1": 162, "symmetry": "B3u (∥ a)", "relative_intensity": 0, "raman_active": false, "kinetic_energy": "O 58%, W 33%"}, {"frequency_cm-1": 164, "symmetry": "Ag", "relative_intensity": null, "raman_active": true, "kinetic_energy": "O 64%, W 26%", "motion": "turns WO₄ groups"}, {"frequency_cm-1": 167, "symmetry": "B1u (∥ c)", "relative_intensity": 0, "raman_active": false, "kinetic_energy": "Gd 60%, O 24%, W 16%"}, {"frequency_cm-1": 167, "symmetry": "B2g", "relative_intensity": null, "raman_active": true, "kinetic_energy": "Gd 48%, O 33%, W 19%"}, {"frequency_cm-1": 169, "symmetry": "B2u (∥ b)", "relative_intensity": 1, "raman_active": false, "kinetic_energy": "Gd 42%, O 37%, W 20%"}, {"frequency_cm-1": 170, "symmetry": "B2g", "relative_intensity": null, "raman_active": true, "kinetic_energy": "O 56%, Gd 24%, W 20%"}, {"frequency_cm-1": 171, "symmetry": "B1g", "relative_intensity": null, "raman_active": true, "kinetic_energy": "O 65%, Gd 22%", "motion": "turns WO₄ groups"}, {"frequency_cm-1": 177, "symmetry": "B3g", "relative_intensity": null, "raman_active": true, "kinetic_energy": "O 41%, Gd 36%, W 22%"}, {"frequency_cm-1": 178, "symmetry": "Au", "relative_intensity": null, "raman_active": false, "kinetic_energy": "O 50%, W 28%, Gd 22%"}, {"frequency_cm-1": 180, "symmetry": "Au", "relative_intensity": null, "raman_active": false, "kinetic_energy": "Gd 46%, O 38%, W 16%"}, {"frequency_cm-1": 180, "symmetry": "B3u (∥ a)", "relative_intensity": 8, "raman_active": false, "kinetic_energy": "Gd 44%, O 37%, W 19%"}, {"frequency_cm-1": 181, "symmetry": "B1u (∥ c)", "relative_intensity": 0, "raman_active": false, "kinetic_energy": "O 75%, Gd 16%", "motion": "turns WO₄ groups"}, {"frequency_cm-1": 181, "symmetry": "B1g", "relative_intensity": null, "raman_active": true, "kinetic_energy": "O 67%, W 24%"}, {"frequency_cm-1": 182, "symmetry": "Ag", "relative_intensity": null, "raman_active": true, "kinetic_energy": "Gd 51%, O 33%, W 16%"}, {"frequency_cm-1": 182, "symmetry": "B2u (∥ b)", "relative_intensity": 0, "raman_active": false, "kinetic_energy": "O 53%, Gd 33%"}, {"frequency_cm-1": 185, "symmetry": "B3g", "relative_intensity": null, "raman_active": true, "kinetic_energy": "O 55%, W 24%, Gd 21%"}, {"frequency_cm-1": 193, "symmetry": "B3g", "relative_intensity": null, "raman_active": true, "kinetic_energy": "O 44%, Gd 35%, W 21%"}, {"frequency_cm-1": 194, "symmetry": "Ag", "relative_intensity": null, "raman_active": true, "kinetic_energy": "O 45%, Gd 36%, W 19%"}, {"frequency_cm-1": 195, "symmetry": "Au", "relative_intensity": null, "raman_active": false, "kinetic_energy": "O 53%, Gd 30%, W 17%"}, {"frequency_cm-1": 196, "symmetry": "B2g", "relative_intensity": null, "raman_active": true, "kinetic_energy": "O 43%, Gd 39%, W 18%"}, {"frequency_cm-1": 197, "symmetry": "B2u (∥ b)", "relative_intensity": 6, "raman_active": false, "kinetic_energy": "O 54%, Gd 26%, W 20%"}, {"frequency_cm-1": 197, "symmetry": "B1g", "relative_intensity": null, "raman_active": true, "kinetic_energy": "O 49%, Gd 36%, W 15%"}, {"frequency_cm-1": 201, "symmetry": "B3u (∥ a)", "relative_intensity": 0, "raman_active": false, "kinetic_energy": "O 63%, Gd 25%", "motion": "turns WO₄ groups"}, {"frequency_cm-1": 203, "symmetry": "B1u (∥ c)", "relative_intensity": 5, "raman_active": false, "kinetic_energy": "O 63%, Gd 22%", "motion": "turns WO₄ groups"}, {"frequency_cm-1": 278, "symmetry": "B3u (∥ a)", "relative_intensity": 0, "raman_active": false, "kinetic_energy": "O 86%", "motion": "bends WO₄ groups"}, {"frequency_cm-1": 282, "symmetry": "B1u (∥ c)", "relative_intensity": 2, "raman_active": false, "kinetic_energy": "O 86%", "motion": "bends WO₄ groups"}, {"frequency_cm-1": 282, "symmetry": "Au", "relative_intensity": null, "raman_active": false, "kinetic_energy": "O 89%", "motion": "bends WO₄ groups"}, {"frequency_cm-1": 285, "symmetry": "B1g", "relative_intensity": null, "raman_active": true, "kinetic_energy": "O 84%, W 16%", "motion": "bends WO₄ groups"}, {"frequency_cm-1": 286, "symmetry": "Ag", "relative_intensity": null, "raman_active": true, "kinetic_energy": "O 87%", "motion": "bends WO₄ groups"}, {"frequency_cm-1": 287, "symmetry": "B2u (∥ b)", "relative_intensity": 2, "raman_active": false, "kinetic_energy": "O 93%", "motion": "bends WO₄ groups"}, {"frequency_cm-1": 288, "symmetry": "B3g", "relative_intensity": null, "raman_active": true, "kinetic_energy": "O 89%", "motion": "bends WO₄ groups"}, {"frequency_cm-1": 288, "symmetry": "B1u (∥ c)", "relative_intensity": 0, "raman_active": false, "kinetic_energy": "O 86%", "motion": "bends WO₄ groups"}, {"frequency_cm-1": 289, "symmetry": "B2g", "relative_intensity": null, "raman_active": true, "kinetic_energy": "O 87%", "motion": "bends WO₄ groups"}, {"frequency_cm-1": 289, "symmetry": "B3u (∥ a)", "relative_intensity": 0, "raman_active": false, "kinetic_energy": "O 86%", "motion": "bends WO₄ groups"}, {"frequency_cm-1": 291, "symmetry": "B2u (∥ b)", "relative_intensity": 0, "raman_active": false, "kinetic_energy": "O 87%", "motion": "bends WO₄ groups"}, {"frequency_cm-1": 292, "symmetry": "Ag", "relative_intensity": null, "raman_active": true, "kinetic_energy": "O 90%", "motion": "bends WO₄ groups"}, {"frequency_cm-1": 293, "symmetry": "B3g", "relative_intensity": null, "raman_active": true, "kinetic_energy": "O 85%, W 15%", "motion": "bends WO₄ groups"}, {"frequency_cm-1": 297, "symmetry": "B1g", "relative_intensity": null, "raman_active": true, "kinetic_energy": "O 86%", "motion": "bends WO₄ groups"}, {"frequency_cm-1": 297, "symmetry": "B1u (∥ c)", "relative_intensity": 0, "raman_active": false, "kinetic_energy": "O 90%", "motion": "bends WO₄ groups"}, {"frequency_cm-1": 298, "symmetry": "Au", "relative_intensity": null, "raman_active": false, "kinetic_energy": "O 94%", "motion": "bends WO₄ groups"}, {"frequency_cm-1": 299, "symmetry": "Au", "relative_intensity": null, "raman_active": false, "kinetic_energy": "O 88%", "motion": "bends WO₄ groups"}, {"frequency_cm-1": 301, "symmetry": "B1u (∥ c)", "relative_intensity": 2, "raman_active": false, "kinetic_energy": "O 94%", "motion": "bends WO₄ groups"}, {"frequency_cm-1": 302, "symmetry": "B3u (∥ a)", "relative_intensity": 0, "raman_active": false, "kinetic_energy": "O 89%", "motion": "bends WO₄ groups"}, {"frequency_cm-1": 302, "symmetry": "B3g", "relative_intensity": null, "raman_active": true, "kinetic_energy": "O 86%", "motion": "bends WO₄ groups"}, {"frequency_cm-1": 303, "symmetry": "B2u (∥ b)", "relative_intensity": 0, "raman_active": false, "kinetic_energy": "O 90%", "motion": "bends WO₄ groups"}, {"frequency_cm-1": 305, "symmetry": "B2g", "relative_intensity": null, "raman_active": true, "kinetic_energy": "O 91%", "motion": "bends WO₄ groups"}, {"frequency_cm-1": 307, "symmetry": "Ag", "relative_intensity": null, "raman_active": true, "kinetic_energy": "O 91%", "motion": "bends WO₄ groups"}, {"frequency_cm-1": 307, "symmetry": "B1g", "relative_intensity": null, "raman_active": true, "kinetic_energy": "O 89%", "motion": "bends WO₄ groups"}, {"frequency_cm-1": 308, "symmetry": "B3u (∥ a)", "relative_intensity": 0, "raman_active": false, "kinetic_energy": "O 96%", "motion": "bends WO₄ groups"}, {"frequency_cm-1": 309, "symmetry": "Au", "relative_intensity": null, "raman_active": false, "kinetic_energy": "O 93%", "motion": "bends WO₄ groups"}, {"frequency_cm-1": 311, "symmetry": "B3g", "relative_intensity": null, "raman_active": true, "kinetic_energy": "O 94%", "motion": "bends WO₄ groups"}, {"frequency_cm-1": 312, "symmetry": "B2g", "relative_intensity": null, "raman_active": true, "kinetic_energy": "O 88%", "motion": "bends WO₄ groups"}, {"frequency_cm-1": 314, "symmetry": "B2u (∥ b)", "relative_intensity": 0, "raman_active": false, "kinetic_energy": "O 96%", "motion": "bends WO₄ groups"}, {"frequency_cm-1": 317, "symmetry": "B2u (∥ b)", "relative_intensity": 0, "raman_active": false, "kinetic_energy": "O 91%", "motion": "bends WO₄ groups"}, {"frequency_cm-1": 318, "symmetry": "B2g", "relative_intensity": null, "raman_active": true, "kinetic_energy": "O 95%", "motion": "bends WO₄ groups"}, {"frequency_cm-1": 318, "symmetry": "Au", "relative_intensity": null, "raman_active": false, "kinetic_energy": "O 97%", "motion": "bends WO₄ groups"}, {"frequency_cm-1": 319, "symmetry": "Ag", "relative_intensity": null, "raman_active": true, "kinetic_energy": "O 97%", "motion": "bends WO₄ groups"}, {"frequency_cm-1": 320, "symmetry": "B1g", "relative_intensity": null, "raman_active": true, "kinetic_energy": "O 90%", "motion": "bends WO₄ groups"}, {"frequency_cm-1": 322, "symmetry": "Ag", "relative_intensity": null, "raman_active": true, "kinetic_energy": "O 94%", "motion": "bends WO₄ groups"}, {"frequency_cm-1": 322, "symmetry": "B1g", "relative_intensity": null, "raman_active": true, "kinetic_energy": "O 90%", "motion": "bends WO₄ groups"}, {"frequency_cm-1": 323, "symmetry": "B1u (∥ c)", "relative_intensity": 0, "raman_active": false, "kinetic_energy": "O 89%", "motion": "bends WO₄ groups"}, {"frequency_cm-1": 324, "symmetry": "B2g", "relative_intensity": null, "raman_active": true, "kinetic_energy": "O 99%", "motion": "bends WO₄ groups"}, {"frequency_cm-1": 325, "symmetry": "Ag", "relative_intensity": null, "raman_active": true, "kinetic_energy": "O 89%", "motion": "bends WO₄ groups"}, {"frequency_cm-1": 326, "symmetry": "B2u (∥ b)", "relative_intensity": 0, "raman_active": false, "kinetic_energy": "O 93%", "motion": "bends WO₄ groups"}, {"frequency_cm-1": 328, "symmetry": "B2g", "relative_intensity": null, "raman_active": true, "kinetic_energy": "O 92%", "motion": "bends WO₄ groups"}, {"frequency_cm-1": 328, "symmetry": "B3u (∥ a)", "relative_intensity": 0, "raman_active": false, "kinetic_energy": "O 94%", "motion": "bends WO₄ groups"}, {"frequency_cm-1": 329, "symmetry": "Au", "relative_intensity": null, "raman_active": false, "kinetic_energy": "O 94%", "motion": "bends WO₄ groups"}, {"frequency_cm-1": 330, "symmetry": "B1g", "relative_intensity": null, "raman_active": true, "kinetic_energy": "O 94%", "motion": "bends WO₄ groups"}, {"frequency_cm-1": 330, "symmetry": "B3g", "relative_intensity": null, "raman_active": true, "kinetic_energy": "O 98%", "motion": "bends WO₄ groups"}, {"frequency_cm-1": 332, "symmetry": "B1u (∥ c)", "relative_intensity": 0, "raman_active": false, "kinetic_energy": "O 87%", "motion": "bends WO₄ groups"}, {"frequency_cm-1": 333, "symmetry": "B2u (∥ b)", "relative_intensity": 0, "raman_active": false, "kinetic_energy": "O 95%", "motion": "bends WO₄ groups"}, {"frequency_cm-1": 335, "symmetry": "B3g", "relative_intensity": null, "raman_active": true, "kinetic_energy": "O 89%", "motion": "bends WO₄ groups"}, {"frequency_cm-1": 336, "symmetry": "Ag", "relative_intensity": null, "raman_active": true, "kinetic_energy": "O 98%", "motion": "bends WO₄ groups"}, {"frequency_cm-1": 340, "symmetry": "Au", "relative_intensity": null, "raman_active": false, "kinetic_energy": "O 97%", "motion": "bends WO₄ groups"}, {"frequency_cm-1": 341, "symmetry": "B3u (∥ a)", "relative_intensity": 0, "raman_active": false, "kinetic_energy": "O 87%", "motion": "bends WO₄ groups"}, {"frequency_cm-1": 342, "symmetry": "B2g", "relative_intensity": null, "raman_active": true, "kinetic_energy": "O 98%", "motion": "bends WO₄ groups"}, {"frequency_cm-1": 346, "symmetry": "Ag", "relative_intensity": null, "raman_active": true, "kinetic_energy": "O 97%", "motion": "bends WO₄ groups"}, {"frequency_cm-1": 347, "symmetry": "B1g", "relative_intensity": null, "raman_active": true, "kinetic_energy": "O 92%", "motion": "bends WO₄ groups"}, {"frequency_cm-1": 348, "symmetry": "B3u (∥ a)", "relative_intensity": 2, "raman_active": false, "kinetic_energy": "O 85%", "motion": "bends WO₄ groups"}, {"frequency_cm-1": 349, "symmetry": "Au", "relative_intensity": null, "raman_active": false, "kinetic_energy": "O 89%", "motion": "bends WO₄ groups"}, {"frequency_cm-1": 351, "symmetry": "B2g", "relative_intensity": null, "raman_active": true, "kinetic_energy": "O 88%", "motion": "bends WO₄ groups"}, {"frequency_cm-1": 352, "symmetry": "B3g", "relative_intensity": null, "raman_active": true, "kinetic_energy": "O 87%", "motion": "bends WO₄ groups"}, {"frequency_cm-1": 352, "symmetry": "B1u (∥ c)", "relative_intensity": 0, "raman_active": false, "kinetic_energy": "O 88%", "motion": "bends WO₄ groups"}, {"frequency_cm-1": 353, "symmetry": "B2u (∥ b)", "relative_intensity": 0, "raman_active": false, "kinetic_energy": "O 92%", "motion": "bends WO₄ groups"}, {"frequency_cm-1": 824, "symmetry": "B1u (∥ c)", "relative_intensity": 69, "raman_active": false, "kinetic_energy": "O 88%", "motion": "stretches W–O antisymmetrically"}, {"frequency_cm-1": 826, "symmetry": "B1u (∥ c)", "relative_intensity": 23, "raman_active": false, "kinetic_energy": "O 88%", "motion": "stretches W–O antisymmetrically"}, {"frequency_cm-1": 826, "symmetry": "B3g", "relative_intensity": null, "raman_active": true, "kinetic_energy": "O 88%", "motion": "stretches W–O antisymmetrically"}, {"frequency_cm-1": 826, "symmetry": "B1g", "relative_intensity": null, "raman_active": true, "kinetic_energy": "O 88%", "motion": "stretches W–O antisymmetrically"}, {"frequency_cm-1": 826, "symmetry": "B2u (∥ b)", "relative_intensity": 100, "raman_active": false, "kinetic_energy": "O 88%", "motion": "stretches W–O antisymmetrically"}, {"frequency_cm-1": 827, "symmetry": "Ag", "relative_intensity": null, "raman_active": true, "kinetic_energy": "O 88%", "motion": "stretches W–O antisymmetrically"}, {"frequency_cm-1": 827, "symmetry": "B3u (∥ a)", "relative_intensity": 58, "raman_active": false, "kinetic_energy": "O 88%", "motion": "stretches W–O antisymmetrically"}, {"frequency_cm-1": 828, "symmetry": "Ag", "relative_intensity": null, "raman_active": true, "kinetic_energy": "O 88%", "motion": "stretches W–O antisymmetrically"}, {"frequency_cm-1": 828, "symmetry": "B3u (∥ a)", "relative_intensity": 37, "raman_active": false, "kinetic_energy": "O 88%", "motion": "stretches W–O antisymmetrically"}, {"frequency_cm-1": 829, "symmetry": "Au", "relative_intensity": null, "raman_active": false, "kinetic_energy": "O 88%", "motion": "stretches W–O antisymmetrically"}, {"frequency_cm-1": 829, "symmetry": "B3g", "relative_intensity": null, "raman_active": true, "kinetic_energy": "O 88%", "motion": "stretches W–O antisymmetrically"}, {"frequency_cm-1": 830, "symmetry": "B2g", "relative_intensity": null, "raman_active": true, "kinetic_energy": "O 88%", "motion": "stretches W–O antisymmetrically"}, {"frequency_cm-1": 830, "symmetry": "B1g", "relative_intensity": null, "raman_active": true, "kinetic_energy": "O 88%", "motion": "stretches W–O antisymmetrically"}, {"frequency_cm-1": 830, "symmetry": "Au", "relative_intensity": null, "raman_active": false, "kinetic_energy": "O 88%", "motion": "stretches W–O antisymmetrically"}, {"frequency_cm-1": 833, "symmetry": "B2u (∥ b)", "relative_intensity": 2, "raman_active": false, "kinetic_energy": "O 88%", "motion": "stretches W–O antisymmetrically"}, {"frequency_cm-1": 834, "symmetry": "B1u (∥ c)", "relative_intensity": 13, "raman_active": false, "kinetic_energy": "O 89%", "motion": "stretches W–O antisymmetrically"}, {"frequency_cm-1": 834, "symmetry": "B3u (∥ a)", "relative_intensity": 2, "raman_active": false, "kinetic_energy": "O 89%", "motion": "stretches W–O antisymmetrically"}, {"frequency_cm-1": 834, "symmetry": "B3g", "relative_intensity": null, "raman_active": true, "kinetic_energy": "O 88%", "motion": "stretches W–O antisymmetrically"}, {"frequency_cm-1": 834, "symmetry": "Ag", "relative_intensity": null, "raman_active": true, "kinetic_energy": "O 89%", "motion": "stretches W–O antisymmetrically"}, {"frequency_cm-1": 834, "symmetry": "B2g", "relative_intensity": null, "raman_active": true, "kinetic_energy": "O 89%", "motion": "stretches W–O antisymmetrically"}, {"frequency_cm-1": 834, "symmetry": "B1g", "relative_intensity": null, "raman_active": true, "kinetic_energy": "O 89%", "motion": "stretches W–O antisymmetrically"}, {"frequency_cm-1": 836, "symmetry": "B1u (∥ c)", "relative_intensity": 0, "raman_active": false, "kinetic_energy": "O 89%", "motion": "stretches W–O antisymmetrically"}, {"frequency_cm-1": 836, "symmetry": "B3g", "relative_intensity": null, "raman_active": true, "kinetic_energy": "O 89%", "motion": "stretches W–O antisymmetrically"}, {"frequency_cm-1": 837, "symmetry": "B2g", "relative_intensity": null, "raman_active": true, "kinetic_energy": "O 89%", "motion": "stretches W–O antisymmetrically"}, {"frequency_cm-1": 837, "symmetry": "Au", "relative_intensity": null, "raman_active": false, "kinetic_energy": "O 89%", "motion": "stretches W–O antisymmetrically"}, {"frequency_cm-1": 838, "symmetry": "B3u (∥ a)", "relative_intensity": 0, "raman_active": false, "kinetic_energy": "O 89%", "motion": "stretches W–O antisymmetrically"}, {"frequency_cm-1": 838, "symmetry": "B2u (∥ b)", "relative_intensity": 7, "raman_active": false, "kinetic_energy": "O 89%", "motion": "stretches W–O antisymmetrically"}, {"frequency_cm-1": 839, "symmetry": "Ag", "relative_intensity": null, "raman_active": true, "kinetic_energy": "O 89%", "motion": "stretches W–O antisymmetrically"}, {"frequency_cm-1": 839, "symmetry": "B1g", "relative_intensity": null, "raman_active": true, "kinetic_energy": "O 89%", "motion": "stretches W–O antisymmetrically"}, {"frequency_cm-1": 942, "symmetry": "B2g", "relative_intensity": null, "raman_active": true, "kinetic_energy": "O 91%", "motion": "stretches W–O antisymmetrically"}, {"frequency_cm-1": 963, "symmetry": "B3g", "relative_intensity": null, "raman_active": true, "kinetic_energy": "O 92%", "motion": "stretches W–O antisymmetrically"}, {"frequency_cm-1": 963, "symmetry": "B3u (∥ a)", "relative_intensity": 3, "raman_active": false, "kinetic_energy": "O 92%", "motion": "stretches W–O antisymmetrically"}, {"frequency_cm-1": 968, "symmetry": "Au", "relative_intensity": null, "raman_active": false, "kinetic_energy": "O 92%", "motion": "stretches W–O antisymmetrically"}, {"frequency_cm-1": 975, "symmetry": "B1g", "relative_intensity": null, "raman_active": true, "kinetic_energy": "O 92%", "motion": "stretches W–O antisymmetrically"}, {"frequency_cm-1": 976, "symmetry": "B2u (∥ b)", "relative_intensity": 0, "raman_active": false, "kinetic_energy": "O 92%", "motion": "stretches W–O antisymmetrically"}, {"frequency_cm-1": 982, "symmetry": "B1u (∥ c)", "relative_intensity": 0, "raman_active": false, "kinetic_energy": "O 91%", "motion": "stretches W–O antisymmetrically"}, {"frequency_cm-1": 997, "symmetry": "B1g", "relative_intensity": null, "raman_active": true, "kinetic_energy": "O 100%", "motion": "stretches W–O symmetrically"}, {"frequency_cm-1": 998, "symmetry": "B2u (∥ b)", "relative_intensity": 0, "raman_active": false, "kinetic_energy": "O 100%", "motion": "stretches W–O symmetrically"}, {"frequency_cm-1": 998, "symmetry": "B2g", "relative_intensity": null, "raman_active": true, "kinetic_energy": "O 100%", "motion": "stretches W–O symmetrically"}, {"frequency_cm-1": 998, "symmetry": "Au", "relative_intensity": null, "raman_active": false, "kinetic_energy": "O 100%", "motion": "stretches W–O symmetrically"}, {"frequency_cm-1": 998, "symmetry": "Ag", "relative_intensity": null, "raman_active": true, "kinetic_energy": "O 100%", "motion": "stretches W–O symmetrically"}, {"frequency_cm-1": 999, "symmetry": "B1u (∥ c)", "relative_intensity": 0, "raman_active": false, "kinetic_energy": "O 100%", "motion": "stretches W–O symmetrically"}, {"frequency_cm-1": 1000, "symmetry": "B3u (∥ a)", "relative_intensity": 0, "raman_active": false, "kinetic_energy": "O 100%", "motion": "stretches W–O symmetrically"}, {"frequency_cm-1": 1001, "symmetry": "B2u (∥ b)", "relative_intensity": 0, "raman_active": false, "kinetic_energy": "O 99%", "motion": "stretches W–O symmetrically"}, {"frequency_cm-1": 1005, "symmetry": "Au", "relative_intensity": null, "raman_active": false, "kinetic_energy": "O 99%", "motion": "stretches W–O symmetrically"}, {"frequency_cm-1": 1006, "symmetry": "B3g", "relative_intensity": null, "raman_active": true, "kinetic_energy": "O 99%", "motion": "stretches W–O symmetrically"}, {"frequency_cm-1": 1009, "symmetry": "B2g", "relative_intensity": null, "raman_active": true, "kinetic_energy": "O 100%", "motion": "stretches W–O symmetrically"}, {"frequency_cm-1": 1013, "symmetry": "Ag", "relative_intensity": null, "raman_active": true, "kinetic_energy": "O 100%", "motion": "stretches W–O symmetrically"}]}, "ground_state": {"method": "r²SCAN", "program": "dft", "energy_above_hull_meV_per_atom": 32, "magnetic_order": "antiferromagnetic", "kind_of_order_is_decided_in_this_method": false}, "notes_on_the_results": {"notes": ["The Born charges, as means over directions and each element's atoms, are 4.91 for Gd, 3.94 for W and −1.80 for O. A line's dipole needn't follow from the mean Born charges, since their principal values run from −4.52 to −0.60 for O.", "The remaining notes are on the crystal's structure and ground state.", "The crystal lies 32 meV per atom above another structure of this formula, one from the Materials Project in space group C2/c.", "The magnetic order is undecided, since the lowest states are too close to rank with confidence."]}, "run_times": {"this_property": ["r²SCAN finite-difference Γ-point phonons with their ground state (68 atoms, 8 k-points, spin-polarised): 3.2 h on 16 vCPUs (Intel Xeon).", "r²SCAN single point with Berry-phase polarisation, 52 runs (68 atoms, 18 k-points, spin-polarised): 75 s to 5.5 min each on 16 vCPUs, summing to 2.7 h.", "HSE06 single point (68 atoms, 2 k-points, spin-polarised): 3.1 min on 16 vCPUs (Intel Xeon).", "HSE06 DFPT permittivity and Born charges with their ground state (68 atoms, 2 k-points, further k-points of its own for the field's response, spin-polarised): 52 min on 32 vCPUs (Intel Xeon).", "Together these used 123 vCPU-hours."]}}